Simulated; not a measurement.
{"formula": "VPd6In", "space_group": "P4/mmm", "property": "magnetocrystalline anisotropy and orbital moments", "method": {"name": "r²SCAN with spin–orbit coupling, in the projected form, by second variation, summed by tetrahedra", "program": "dft", "known_error": "On 20 ferromagnetic metals in our tests, given their measured structures and orders, it had the measured easy direction for 16 and the anisotropy constant within a factor of two for 10, but another order can reverse its sign. r²SCAN has no unique form for spins that can tilt. On 60 random magnets with small cells, in the DFT code but with smearing, older PAW data and coarser k-meshes, the spin–orbit part in its multicollinear form, which we trust less, differed from the projected form's by a median of 21%, and had the other sign for 6. In the projected form, second variation came within 10% of self-consistent runs for 56 of the 58 of those that had both."}, "notes": ["In the calculated order, spins are opposed in all of the V–V pairs at 3.93 Å and in none at 5.55 Å. The real crystal's pattern can be another.", "The anisotropy is for 0 K, and includes the dipolar energy. We haven't tested the orbital moments against measurements.", "The remaining notes are on the crystal's structure and ground state.", "r²SCAN can give a metal moments that are too large, or that the real one lacks, and can choose the wrong order."], "values": {"anisotropy_constant_MJ_per_m3": -0.078, "anisotropy_energy_meV_per_magnetic_atom": -0.059, "easy_plane_at_right_angles_to": "c", "direction_is_clear_of_the_k_point_error": true, "orbital_moments_μB": {"spins along c": {"V": 0.01}, "spins along a": {"V": 0.01}}}, "structure": {"cell": {"a": 3.926, "c": 7.909}, "sites": [["V", "1a", 0, 0, 0], ["Pd", "1c", 0.5, 0.5, 0], ["Pd", "1d", 0.5, 0.5, 0.5], ["Pd", "4i", 0, 0.5, 0.2381], ["In", "1b", 0, 0, 0.5]], "relaxed_in": "r²SCAN", "starting_structure": "a calculated one from the Alexandria database"}, "ground_state": {"method": "r²SCAN", "program": "dft", "energy_above_hull_meV_per_atom": 0, "magnetic_order": "antiferromagnetic"}, "notes_on_the_results": {"notes": ["Spin–orbit coupling is added to the collinear state by second variation. In r²SCAN the spin moments within atomic spheres are V ±1.61 μB.", "The spins lie in the plane at right angles to c. Along c they cost 0.059 meV per magnetic atom more, so K = −0.078 MJ/m³, to within about 0.030 from the k-points and how they are summed.", "In meV per magnetic atom, the energy along a less that along c is made of −0.060 from spin–orbit coupling in second variation with smearing, −0.004 from removing the smearing and +0.005 from the dipolar fields between the atoms (without a sample's shape). Half the change in each element's spin–orbit energy is V +0.010, Pd −0.078, In +0.000. That splits what two elements cause together equally between them, and would add up to the first part if second order were exact.", "Orbital moments are means over a site's atoms, projected on orthogonalised (Löwdin) atomic orbitals, in second variation, and positive where parallel to the atom's spin.", "The dipolar part is summed over the spin density of the run without spin–orbit coupling. It leaves out each atom's field on itself, taking an atom to be all the points that lie nearest to it.", "In its projected form, r²SCAN sees the spin density only along the direction that is being tested, so a tilt of the spins away from that direction has no exchange field.", "The finest k-mesh has 1,176 points. The directions' energies are summed on it by tetrahedra, which have no smearing but converge more slowly with the k-mesh. The density, the spin and orbital moments and the elements' shares have a Gaussian smearing of 0.1 eV. The PAW data and the cutoff, of 429 eV, are the defaults of the DFT code."]}, "run_times": {"this_property": ["r²SCAN single point (16 atoms, 147 k-points, spin-polarised): 93 s on 4 vCPUs (Intel Xeon).", "NumPy and SciPy, dipolar sum over the spin density: 20 s on 4 vCPUs (Intel Xeon).", "r²SCAN single point with force-theorem magnetic anisotropy, continued from the converged state (16 atoms, 147 k-points, 1,176-point k-mesh for the non-self-consistent bands, spin-polarised): 15 min on 4 vCPUs (Intel Xeon).", "Together these used 67 vCPU-minutes."]}}